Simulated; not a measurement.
{"formula": "Pb2MnO4", "space_group": "P-42_1c", "property": "relaxed structure and ground state", "method": {"name": "MS2", "program": "VASP 6.6.1", "in_general": "The crystal is relaxed with density functional theory in VASP, a plane-wave PAW code, using MS2, a meta-GGA functional, with spin. DFT starts from a learned potential's guess (PET-MAD or PET-OMat) where that lies near the starting structure, and from the starting structure too where the guess goes far. A few collinear magnetic orders are tried wherever a moment survives, and the relaxation keeps the starting symmetry unless such an order lowers it. All this is at 0 K, for perfectly ordered crystals, without zero-point energy, spin–orbit coupling, a Hubbard U or long-range dispersion forces. VASP gives the energies, forces and stresses, and our own optimiser moves the atoms and the cell, with the stress corrected for the finite cutoff. In our tests, runs on one structure settled in states up to 0.17 eV per atom apart, and volumes were up to 8% too small.", "caveats": ["Spin–orbit coupling, which is left out, may narrow this gap. In our tests on 186 insulators with lead, pooled over methods from PBE and r²SCAN to hybrids and G₀W₀, it took 0.3 eV off the gap in the median, and up to 1.4."]}, "structure": {"cell": {"a": 12.792, "c": 5.119}, "sites": [["Pb", "8e", 0.0056, 0.3304, 0.2048], ["Pb", "8e", 0.0789, 0.1216, 0.7578], ["Mn", "8e", 0.1948, 0.772, 0.7605], ["O", "8e", 0.0593, 0.7733, 0.8982], ["O", "8e", 0.0867, 0.1859, 0.3437], ["O", "8e", 0.1425, 0.7212, 0.4341], ["O", "8e", 0.1748, 0.2577, 0.9264]], "relaxed_in": "MS2", "starting_structure": "a measured one from the Crystallography Open Database", "before_relaxation": {"space_group": "P-42_1c", "cell": {"a": 12.773, "c": 5.142}, "sites": [["Pb", "8e", 0.007, 0.3308, 0.2039], ["Pb", "8e", 0.0776, 0.1221, 0.7563], ["Mn", "8e", 0.1959, 0.7719, 0.7633], ["O", "8e", 0.055, 0.772, 0.928], ["O", "8e", 0.082, 0.186, 0.38], ["O", "8e", 0.138, 0.713, 0.445], ["O", "8e", 0.165, 0.251, 0.945]]}}, "values": {"volume_Å3_per_atom": 14.96, "density_g_per_cm3": 8.46, "formation_energy_eV_per_atom": -1.502, "band_gap_eV": 1.84, "least_direct_gap_eV": 1.94, "magnetic_order": "antiferromagnetic", "net_spin_moment_μB_per_formula_unit": 0.0, "largest_atomic_spin_moment_μB": 2.32}, "measured": ["Measured at an unlisted temperature: a = 12.773 Å and c = 5.142 Å (Teichert and Müller-Buschbaum, Zeitschrift für anorganische und allgemeine Chemie, 1991; COD 2002499). The relaxed volume is 0.1% smaller. In the measured cell, the relaxed fractional coordinates put every atom within 0.20 Å of its measured place. One Pb atom's 3 nearest O in the measured crystal lie at a mean of 2.22 Å, and in the relaxed one the same atoms lie at a mean of 2.30 Å. One Mn atom's 6 nearest O in the measured crystal lie at a mean of 1.97 Å, and in the relaxed one the same atoms lie at a mean of 1.91 Å. Either the calculation or the measurement may be at fault, since published coordinates are often much less sure than the cell."], "notes_on_the_results": {"notes": ["Relaxed Pb₂MnO₄: space group P-42_1c, 56 atoms in the primitive cell, 14.96 Å³ per atom, 8.46 g/cm³", "Neighbours: Pb1 has 4 O (3 at 2.22 to 2.32 and 1 at 2.75 Å) [PbO₄, all to one side, with angles of 61 to 144°; 2 more O at 3.23 Å]. Pb2 has 5 O (3 at 2.28 to 2.33 and 2 at 2.70 to 2.75 Å) [2 more O at 3.04 to 3.11 Å]. Mn has 6 O at 1.87 to 1.93 Å [MnO₆ octahedron, angles 81 to 100°]. O1 has 1 Mn at 1.87 Å and 3 Pb (1 at 2.22, 1 at 2.33 and 1 at 2.70 Å). O2 has 1 Mn at 1.89 Å and 2 Pb at 2.24 and 2.28 Å. O3 and O4 have 2 Mn at 1.91 to 1.93 Å (98 to 99° apart) and 2 Pb (1 at 2.30 to 2.32 and 1 at 2.75 Å). The shortest Mn–Mn distance is 2.92 Å, Pb–Mn 3.26 Å and Pb–Pb 3.61 Å.", "DFT ends in this structure both from the starting structure and from a learned potential's guess.", "Formation energy: −1.502 eV per atom, from fcc Pb (space group Fm-3m), antiferromagnetic distorted δ-Mn (space group I4/mmm, not its usual form) and O₂ molecules.", "Magnetism: antiferromagnetic, with no net moment. Spins are opposed in all of the Mn–Mn pairs at 2.92 Å. The spins form alternating (001) layers, 2.6 Å apart. The moments within atomic spheres, whose radii are about 0.4 of each atom's shortest bond and so grow with it, are Mn ±2.32, O1 ±0.04, O2 ±0.04 μB. A doubled cell would be over our limit of 80 atoms, so spins that are one cell apart were parallel in every start.", "This is the lowest state found from five collinear starts. On the structure relaxed from parallel spins, rougher runs with fewer k-points give the states these energies in meV per Mn, by the share of Mn–Mn pairs that are opposed: this order (all at 2.91 Å and all at 5.96 Å), −8.4; all at 2.91 Å and none at 5.96 Å, −6.0; none at 2.91 Å and all at 5.96 Å, −4.1; parallel, 0. With each relaxed and with the full k-points, this state lies 8.6 meV per Mn below parallel spins. The list leaves out the state without moments, which lies at +2074.", "Band gap (MS2): 1.84 eV, indirect, from Γ to a point near k = (0.01, 0.01, 0.38). The least direct gap is 1.94 eV, at a point near k = (0, 0, 0.33). Spin–orbit coupling, which is left out, may narrow this gap. In our tests on 186 insulators with lead, pooled over methods from PBE and r²SCAN to hybrids and G₀W₀, it took 0.3 eV off the gap in the median, and up to 1.4. Here k is in the reciprocal axes of the conventional cell."]}, "run_times": {"this_calculation": ["The learned potential PET-OMat, first guess at the structure, which DFT may not use (56 atoms): 12 s on 4 vCPUs (AMD EPYC).", "VASP, MS2 single point, 8 runs (56 atoms, spin-polarised): from 23 min to 3.8 h (both of those: 6 k-points, light settings) on 16 vCPUs, summing to 12 h.", "VASP, MS2 single point (56 atoms, 6 k-points, light settings): 49 min on 4 vCPUs (Intel Xeon).", "The learned potential PET-OMat, finite-difference Hessian to precondition DFT's relaxation, 3 runs (56 atoms): 11 to 15 s each on 4 vCPUs (AMD EPYC), summing to 40 s.", "VASP, MS2 relaxation, 3 runs (56 atoms, 6 k-points, spin-polarised): from 50 min (3 steps) to 2.3 h (8 steps) on 32 vCPUs, summing to 4.4 h.", "VASP, MS2 single point with band energies (56 atoms, 24 k-points, bands at 78 k-points, spin-polarised): 3.7 h on 32 vCPUs (AMD EPYC).", "Together these used 448 vCPU-hours."]}}